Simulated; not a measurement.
{"material": "amorphous SiO₂/largely crystalline HfO₂ with an oxide layer of 50% Al and 50% Na", "family": "dipole layers between amorphous silica and largely crystalline hafnia", "design": {"dopant": "Na", "codopant": "Al", "share": 50}, "added_cations_1e14_per_cm2": {"Al": 3.63, "Na": 3.63}, "method": "Learned potentials made this structure. NEP89 quenched the two films, and PET-MAD relaxed them, and then, with every mass set to 25 u, melted the middle of the stack at 5000 K, held it at 3200 K for 4.5 ps, cooled it to 1400 K in 9 ps and then to 100 K, and relaxed it. r²SCAN at 500 eV (PAW, Γ point, dipole correction) then relaxed it for up to 12 steps, towards 0.12 eV/Å. Atoms tagged 0 stayed where the potentials put them, and those tagged 2 moved as one body. The undoped stacks' and crystalline oxides' values were calculated beforehand in the DFT code, with the same PAW files. A threshold shift is the vacuum step of a blank, which is the same stack with a layer of HfO₂, less this stack's.", "check_against_measurements": "This method missed its check: for six elements, differences between mean shifts were 0.32 V off, where 0.25 was allowed and predicting no change gives 0.44. That supports a large change's direction, and not its size. The other quantities are unchecked. Measured with Al alone, in other stacks: +40 mV for each 10¹⁴/cm² (Suarez-Segovia et al., IEEE Electron Device Letters), and +0.12 V for 0.56 nm of its oxide (Zheng et al., IEEE Transactions on Electron Devices, 2022). No measured shift was compared for Na.", "limits": "There is no silicon channel, gate metal or fixed charge, and the layer was put at the interface by hand. The potentials have no explicit long-range electrostatics. PET-MAD's energies favour large dipoles more than r²SCAN's do, so it probably exaggerates differences between layers. The slab's free faces can set its gap. The melt's height is fixed by an assumed volume for each oxide, which the added thickness mostly repeats.", "note": "This is one small glass. Its step scatters from glass to glass by 0.6 to 1.2 V, depending on the layer, so only the mean of many is a prediction. A state's shares are as the DFT code divides it among the atoms, and another division would give other shares.", "zero_of_the_shifts": "The blank only adds HfO₂ to HfO₂, which should shift nothing, yet its vacuum step lies 0.26 ± 0.05 V from that of the stack with no layer, for an unknown cause. So the zero of these shifts is unsure by about that much, and those from the blank were mostly more negative than the measured ones.", "threshold_shift_of_all_cells_V": {"mean": -0.811, "standard_error": 0.077, "cells": 125, "mean_from_the_stack_with_no_layer": -0.545}, "r2SCAN": {"vacuum_step_hafnia_less_silica_eV": 0.465, "slab_gap_eV": 3.362, "highest_filled_state_shares": {"O": 0.94, "Si": 0.0, "Hf": 0.05, "Na": 0.01, "Al": 0.0}, "lowest_empty_state_shares": {"O": 0.62, "Si": 0.19, "Hf": 0.12, "Na": 0.06, "Al": 0.02}, "threshold_shift_V": -2.088, "largest_force_left_eV_per_angstrom": 0.09, "dopants": {"Al": {"effective_coordination_number": 3.96, "oxygen_bond_angstrom": 1.792, "share_of_its_oxygens_on_Si": 0.13, "share_of_its_oxygens_on_Hf": 0.87}, "Na": {"effective_coordination_number": 4.42, "oxygen_bond_angstrom": 2.394, "share_of_its_oxygens_on_Si": 0.32, "share_of_its_oxygens_on_Hf": 0.79}}, "Si_O_Si_bridges": 45, "oxygens_on_one_Si": 6, "O_O_bonds": 0}, "structure_from_the_learned_potentials": {"cell_angstrom": [10.5, 10.5, 28.0], "elements": "O Si O Si O O O Si Si Si Si O O O O O O O Si O O O O O O O O Si Si O O O Si Si Si Si O O O O O Si O Si Si O O Si O O O Si Si Si O O Si O O O O O O O O O O Si Si O O Si O O O O Hf O Hf O Hf O O O O O O O Hf O O O O Hf O Hf Hf Hf Hf Hf O O O O O O O O Hf Hf O O O O O O O O Hf Hf O O Hf O Hf O O Hf O Hf O Hf O O Hf O Hf O Hf Hf O Hf O O O O Na Na Na O O O Al Al Al O O Na O Al", "tags": "1110001101110111100011001101110100101100111100011110000000010000010000011221121111111212211212212211222212111121112221121222222221121121221211221111111111111111", "positions_angstrom": [[7.72, 6.13, 11.906], [2.968, 9.902, 14.648], [6.241, 2.634, 9.557], [8.991, 2.382, 6.293], [5.299, 9.043, 7.193], [9.316, 6.219, 5.207], [2.223, 0.151, 13.42], [8.273, 2.068, 11.683], [4.609, 7.704, 7.776], [2.636, 3.246, 11.355], [5.646, 2.803, 11.06], [1.573, 9.526, 8.957], [9.418, 9.768, 7.555], [1.472, 2.187, 11.905], [6.866, 5.624, 9.56], [2.402, 7.66, 10.77], [3.859, 5.614, 9.527], [3.86, 3.095, 8.081], [1.38, 1.75, 6.652], [6.755, 5.609, 5.2], [5.246, 0.983, 16.796], [4.577, 8.016, 9.345], [10.026, 8.776, 5.206], [5.055, 3.831, 5.941], [5.776, 4.326, 11.583], [8.417, 1.37, 10.184], [8.08, 2.36, 7.647], [3.875, 7.004, 10.373], [9.076, 5.189, 11.555], [10.16, 5.65, 12.639], [10.437, 7.407, 7.405], [8.634, 3.639, 11.531], [5.292, 5.45, 5.873], [2.692, 6.386, 6.224], [2.426, 0.399, 9.09], [8.342, 5.941, 8.833], [5.073, 6.766, 11.48], [9.438, 5.508, 9.961], [0.071, 2.704, 6.566], [8.96, 0.892, 5.589], [2.218, 3.822, 9.874], [1.708, 0.566, 11.981], [2.945, 4.343, 12.488], [1.228, 8.759, 10.348], [9.948, 10.167, 6.057], [8.339, 5.241, 7.392], [8.464, 3.611, 5.374], [7.386, 1.646, 8.929], [9.113, 1.468, 12.89], [0.745, 9.748, 11.588], [6.638, 1.917, 12.033], [4.161, 2.634, 6.559], [5.199, 0.071, 7.707], [8.218, 5.172, 5.773], [0.951, 0.298, 6.054], [2.693, 2.35, 5.887], [10.4, 7.28, 5.774], [2.547, 5.174, 7.318], [3.906, 0.121, 8.686], [10.254, 8.215, 9.911], [8.208, 7.57, 8.674], [5.4, 6.366, 7.24], [3.919, 6.022, 5.19], [6.625, 0.3, 8.415], [1.715, 1.569, 8.216], [2.666, 0.45, 10.684], [4.995, 1.237, 6.581], [9.597, 8.398, 8.405], [3.162, 4.442, 8.645], [3.12, 7.67, 7.118], [1.366, 6.71, 5.373], [6.345, 5.756, 11.094], [4.285, 2.386, 14.798], [1.771, 9.767, 22.806], [1.772, 6.269, 22.81], [7.276, 2.317, 15.12], [6.756, 6.613, 17.706], [1.769, 2.766, 22.806], [8.991, 9.009, 15.692], [5.413, 6.428, 19.145], [6.346, 1.066, 18.592], [8.796, 4.326, 14.595], [5.886, 4.891, 14.517], [9.463, 7.436, 14.577], [4.091, 2.453, 11.19], [4.176, 4.519, 20.796], [0.453, 8.478, 16.917], [9.425, 4.524, 20.795], [2.922, 8.018, 22.381], [8.269, 7.98, 17.271], [2.869, 6.84, 17.828], [9.429, 8.017, 20.797], [2.625, 0.256, 15.997], [2.918, 1.017, 22.379], [6.697, 1.02, 20.993], [4.06, 4.281, 14.166], [0.336, 9.767, 21.276], [5.586, 6.268, 21.281], [4.182, 8.204, 18.605], [9.717, 7.77, 18.723], [9.422, 1.023, 20.794], [1.451, 4.519, 20.992], [9.462, 9.771, 22.744], [9.46, 2.771, 22.746], [7.261, 4.786, 17.013], [9.464, 6.269, 22.752], [9.395, 2.934, 16.961], [9.835, 0.248, 15.344], [9.419, 2.096, 14.82], [1.927, 6.888, 16.17], [6.701, 4.52, 20.99], [0.282, 6.231, 19.096], [0.115, 3.111, 19.09], [2.565, 8.36, 14.901], [4.172, 1.018, 20.796], [7.023, 6.268, 22.809], [4.213, 9.77, 22.754], [7.945, 2.539, 19.13], [6.054, 0.702, 14.975], [8.168, 1.019, 22.378], [2.797, 9.617, 18.422], [4.213, 6.266, 22.75], [8.172, 8.018, 22.38], [1.456, 8.018, 20.99], [2.918, 4.516, 22.38], [7.02, 2.771, 22.807], [6.703, 8.017, 20.992], [5.582, 2.77, 21.28], [7.022, 9.767, 22.807], [9.562, 1.219, 18.611], [0.0, 9.766, 19.086], [5.584, 9.768, 21.281], [3.196, 5.597, 15.261], [5.573, 9.791, 19.179], [0.333, 2.769, 21.277], [0.796, 2.726, 15.054], [8.17, 4.519, 22.38], [1.447, 1.018, 20.99], [0.926, 3.278, 16.882], [0.335, 6.27, 21.28], [5.328, 2.614, 19.166], [8.827, 4.232, 18.746], [4.178, 8.024, 20.799], [4.21, 2.768, 22.748], [8.068, 0.314, 17.722], [0.505, 5.419, 15.914], [5.058, 7.691, 14.753], [9.411, 8.096, 12.348], [2.877, 1.444, 19.13], [5.372, 7.874, 16.979], [2.883, 2.926, 17.263], [7.273, 9.695, 14.913], [9.882, 5.692, 14.454], [3.637, 1.702, 16.293], [7.225, 4.12, 15.345], [4.556, 10.006, 14.325], [0.817, 1.174, 17.575], [4.044, 4.538, 18.59], [8.226, 6.208, 19.04], [1.326, 9.964, 17.58]]}, "structure_after_r2SCAN": {"cell_angstrom": [10.5, 10.5, 28.0], "elements": "O Si O Si O O O Si Si Si Si O O O O O O O Si O O O O O O O O Si Si O O O Si Si Si Si O O O O O Si O Si Si O O Si O O O Si Si Si O O Si O O O O O O O O O O Si Si O O Si O O O O Hf O Hf O Hf O O O O O O O Hf O O O O Hf O Hf Hf Hf Hf Hf O O O O O O O O Hf Hf O O O O O O O O Hf Hf O O Hf O Hf O O Hf O Hf O Hf O O Hf O Hf O Hf Hf O Hf O O O O Na Na Na O O O Al Al Al O O Na O Al", "tags": "1110001101110111100011001101110100101100111100011110000000010000010000011221121111111212211212212211222212111121112221121222222221121121221211221111111111111111", "positions_angstrom": [[7.743, 6.16, 11.86], [2.991, 10.11, 14.518], [6.218, 2.643, 9.543], [8.991, 2.382, 6.293], [5.299, 9.043, 7.193], [9.316, 6.219, 5.207], [2.127, 0.31, 13.346], [8.256, 2.096, 11.651], [4.609, 7.704, 7.776], [2.578, 3.327, 11.282], [5.609, 2.819, 11.043], [1.59, 9.517, 8.941], [9.418, 9.768, 7.555], [1.396, 2.279, 11.782], [6.86, 5.627, 9.549], [2.404, 7.676, 10.772], [3.873, 5.602, 9.528], [3.86, 3.095, 8.081], [1.38, 1.75, 6.652], [6.755, 5.609, 5.2], [5.286, 1.248, 16.501], [4.564, 8.003, 9.344], [10.026, 8.776, 5.206], [5.055, 3.831, 5.941], [5.769, 4.338, 11.579], [8.396, 1.382, 10.162], [8.08, 2.36, 7.647], [3.864, 6.992, 10.381], [9.098, 5.207, 11.515], [10.236, 5.727, 12.5], [10.437, 7.407, 7.405], [8.59, 3.674, 11.484], [5.292, 5.45, 5.873], [2.692, 6.386, 6.224], [2.424, 0.399, 9.084], [8.342, 5.941, 8.833], [5.075, 6.769, 11.477], [9.456, 5.495, 9.912], [0.071, 2.704, 6.566], [8.96, 0.892, 5.589], [2.146, 3.855, 9.79], [1.623, 0.661, 11.909], [2.896, 4.504, 12.316], [1.23, 8.775, 10.344], [9.948, 10.167, 6.057], [8.339, 5.241, 7.392], [8.464, 3.611, 5.374], [7.368, 1.658, 8.924], [9.139, 1.493, 12.807], [0.701, 9.812, 11.519], [6.605, 1.922, 12.013], [4.161, 2.634, 6.559], [5.199, 0.071, 7.707], [8.218, 5.172, 5.773], [0.951, 0.298, 6.054], [2.693, 2.35, 5.887], [10.4, 7.28, 5.774], [2.547, 5.174, 7.318], [3.906, 0.121, 8.686], [10.262, 8.218, 9.895], [8.208, 7.57, 8.674], [5.4, 6.366, 7.24], [3.919, 6.022, 5.19], [6.625, 0.3, 8.415], [1.715, 1.569, 8.216], [2.646, 0.494, 10.668], [4.995, 1.237, 6.581], [9.597, 8.398, 8.405], [3.162, 4.442, 8.645], [3.12, 7.67, 7.118], [1.366, 6.71, 5.373], [6.356, 5.763, 11.09], [4.287, 2.633, 14.522], [1.718, 10.077, 22.526], [1.72, 6.579, 22.53], [7.271, 2.571, 14.884], [6.719, 6.882, 17.418], [1.717, 3.076, 22.526], [9.011, 9.232, 15.417], [5.395, 6.722, 18.865], [6.317, 1.368, 18.338], [8.794, 4.558, 14.387], [5.875, 5.185, 14.352], [9.516, 7.632, 14.332], [4.04, 2.527, 11.122], [4.124, 4.829, 20.516], [0.438, 8.717, 16.67], [9.373, 4.834, 20.515], [2.869, 8.328, 22.101], [8.229, 8.255, 16.962], [2.877, 7.05, 17.619], [9.377, 8.327, 20.517], [2.665, 0.503, 15.833], [2.866, 1.327, 22.098], [6.644, 1.33, 20.713], [4.062, 4.537, 13.977], [0.283, 10.077, 20.996], [5.534, 6.578, 21.0], [4.171, 8.492, 18.346], [9.647, 8.062, 18.458], [9.37, 1.333, 20.514], [1.398, 4.829, 20.712], [9.41, 10.081, 22.464], [9.408, 3.081, 22.466], [7.291, 5.04, 16.777], [9.411, 6.579, 22.472], [9.392, 3.103, 16.698], [9.914, 0.471, 15.291], [9.449, 2.291, 14.721], [1.887, 7.127, 16.02], [6.648, 4.83, 20.71], [0.218, 6.53, 18.802], [0.08, 3.447, 18.798], [2.616, 8.567, 14.762], [4.12, 1.328, 20.516], [6.971, 6.578, 22.529], [4.161, 10.08, 22.474], [7.917, 2.844, 18.851], [6.082, 0.949, 14.674], [8.115, 1.329, 22.098], [2.731, 9.83, 18.188], [4.161, 6.576, 22.469], [8.12, 8.328, 22.1], [1.403, 8.328, 20.71], [2.866, 4.826, 22.1], [6.967, 3.081, 22.527], [6.651, 8.327, 20.712], [5.53, 3.08, 21.0], [6.969, 10.077, 22.527], [9.526, 1.513, 18.335], [-0.06, 10.056, 18.795], [5.531, 10.078, 21.001], [3.123, 5.813, 15.035], [5.524, 10.089, 18.897], [0.281, 3.079, 20.997], [0.79, 2.99, 14.85], [8.118, 4.829, 22.1], [1.395, 1.328, 20.709], [0.946, 3.542, 16.699], [0.283, 6.58, 21.0], [5.279, 2.915, 18.862], [8.786, 4.549, 18.5], [4.126, 8.334, 20.519], [4.157, 3.078, 22.468], [8.027, 0.599, 17.47], [0.472, 5.633, 15.784], [5.004, 7.904, 14.504], [9.249, 8.187, 12.14], [2.852, 1.676, 18.836], [5.353, 8.162, 16.702], [2.912, 3.209, 16.971], [7.34, 9.965, 14.57], [9.92, 5.88, 14.299], [3.677, 1.963, 16.042], [7.226, 4.36, 15.12], [4.548, 10.249, 14.084], [0.867, 1.474, 17.409], [4.021, 4.83, 18.315], [8.163, 6.532, 18.78], [1.279, 10.238, 17.343]]}, "run_times": ["melt and quench of 2 cells with the learned potential PET-MAD, 64 runs (160 atoms): 2,497 to 6,176 s each on 4 vCPUs (AMD EPYC, Intel Xeon).", "r²SCAN relaxation, 125 runs (160 atoms): 102 to 936 s each on 16 vCPUs (AMD EPYC, Intel Xeon).", "HSE06 single point, 4 runs (160 atoms): 386 to 855 s each on 16 vCPUs (AMD EPYC, Intel Xeon)."]}